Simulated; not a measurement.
{"formula": "SmRuGe", "space_group": "Pnma", "property": "electric field gradients and quadrupole couplings", "method": {"name": "r²SCAN", "program": "our DFT code", "known_error": "In our tests on 74 crystals, 83 quadrupole couplings of various elements lay typically 10% from the measured ones, and within 25% four times in five, though small ones can be far off."}, "notes": ["The gradients are for atoms at rest. Vzz is the tensor's principal value of largest size. A coupling is the size of eQVzz/h, for the isotope's tabulated quadrupole moment Q (Stone, IAEA, INDC(NDS)-0833, 2021).", "In our tests on five metals of lanthanides with 4f in the core, each relaxed in both codes, our DFT code's and VASP's gradients at atoms other than the lanthanide and Pt differed by up to a quarter, and small ones and their asymmetries by more.", "Any hyperfine field from the 4f moments of Sm is left out.", "The remaining notes are on the crystal's structure and ground state.", "A real form can lie above another if it is made at high pressure or temperature. DFT can also misrank two forms, as r²SCAN puts rutile above anatase, and hcp Co above bcc.", "Sm is calculated as trivalent, with its 4f electrons held in the core, so their moment and levels are left out. Its PAW file is pslibrary's, regenerated with an added f projector that was set by agreement with VASP."], "caution": "Some of these results are doubtful; see the notes after them.", "values": {"sites": {"Sm": {"Vzz_1e21_V_per_m2": null}, "Ru": {"Vzz_1e21_V_per_m2": 7.95, "asymmetry": 0.19, "isotope": "101Ru", "quadrupole_coupling_size_MHz": 88.5, "highest_NQR_line_MHz": 26.4}, "Ge": {"Vzz_1e21_V_per_m2": 5.53, "asymmetry": 0.69, "Vzz_axis": "at 60° to its shortest bond (to Ru)", "isotope": "73Ge", "quadrupole_coupling_size_MHz": 26.2, "highest_NQR_line_MHz": 4.2}}}, "structure": {"cell": {"a": 7.182, "b": 4.514, "c": 7.128}, "sites": [["Sm", "4c", 0.0229, 0.25, 0.1883], ["Ru", "4c", 0.3497, 0.25, 0.9337], ["Ge", "4c", 0.196, 0.25, 0.6071]], "relaxed_in": "r²SCAN", "starting_structure": "a measured one from the Crystallography Open Database"}, "ground_state": {"method": "r²SCAN", "program": "our DFT code", "energy_above_hull_meV_per_atom": 57, "magnetic_order_without_4f_moments": "none"}, "notes_on_the_results": {"notes": ["In 10²¹ V/m², Vzz comes out as +7.32 (asymmetry 0.22) at Sm. That isn't given as a value, since the 4f electrons are frozen as a round shell, which leaves out their own gradient.", "By Löwdin's projections, Ge's p orbital along the axis of Vzz holds 0.95 electrons, and the two across it 0.99 each on average. These counts move charge from anions to cations, so they compare only between sites with like neighbours, and to about 0.03 electron. In our tests an imbalance of under 0.2 electron followed the gradient poorly.", "At Ru, a coarser mesh of k-points may change the gradient by up to a quarter, or by 0.04 × 10²¹ V/m² where it is small.", "The remaining notes are on the crystal's structure and ground state.", "The crystal lies 57 meV per atom above another structure of this formula, one from Alexandria in space group I4/mmm."]}, "run_times": {"this_property": ["Our DFT code, r²SCAN single point with electric field gradients, 2 runs (12 atoms): 12 s (400 k-points) and 20 s (840 k-points) on 16 vCPUs (AMD EPYC).", "Our DFT code, r²SCAN single point (12 atoms, 400 k-points): 15 s on 16 vCPUs (AMD EPYC).", "Together these used 13 vCPU-minutes."]}}